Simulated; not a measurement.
{"material": "amorphous SiO₂/largely crystalline HfO₂ with an oxide layer of Rb", "family": "dipole layers between amorphous silica and largely crystalline hafnia", "design": {"dopant": "Rb", "codopant": null, "share": 50}, "added_cations_1e14_per_cm2": {"Rb": 7.26}, "method": "Learned potentials made this structure. NEP89 quenched the two films, and PET-MAD relaxed them, and then, with every mass set to 25 u, melted the middle of the stack at 5000 K, held it at 3200 K for 4.5 ps, cooled it to 1400 K in 9 ps and then to 100 K, and relaxed it. r²SCAN at 500 eV (PAW, Γ point, dipole correction) then relaxed it for up to 12 steps, towards 0.12 eV/Å. Atoms tagged 0 stayed where the potentials put them, and those tagged 2 moved as one body. The undoped stacks' and crystalline oxides' values were calculated beforehand in the DFT code, with the same PAW files. A threshold shift is the vacuum step of a blank, which is the same stack with a layer of HfO₂, less this stack's.", "check_against_measurements": "This method missed its check: for six elements, differences between mean shifts were 0.32 V off, where 0.25 was allowed and predicting no change gives 0.44. That supports a large change's direction, and not its size. The other quantities are unchecked. No measured shift was compared for Rb.", "limits": "There is no silicon channel, gate metal or fixed charge, and the layer was put at the interface by hand. The potentials have no explicit long-range electrostatics. PET-MAD's energies favour large dipoles more than r²SCAN's do, so it probably exaggerates differences between layers. The slab's free faces can set its gap. The melt's height is fixed by an assumed volume for each oxide, which the added thickness mostly repeats.", "note": "This is one small glass. Its step scatters from glass to glass by 0.6 to 1.2 V, depending on the layer, so only the mean of many is a prediction. A state's shares are as the DFT code divides it among the atoms, and another division would give other shares.", "zero_of_the_shifts": "The blank only adds HfO₂ to HfO₂, which should shift nothing, yet its vacuum step lies 0.26 ± 0.05 V from that of the stack with no layer, for an unknown cause. So the zero of these shifts is unsure by about that much, and those from the blank were mostly more negative than the measured ones.", "threshold_shift_of_all_cells_V": {"mean": -2.166, "standard_error": 0.126, "cells": 112, "mean_from_the_stack_with_no_layer": -1.906}, "r2SCAN": {"vacuum_step_hafnia_less_silica_eV": 0.475, "slab_gap_eV": 2.887, "highest_filled_state_shares": {"O": 0.93, "Si": 0.0, "Hf": 0.04, "Rb": 0.03}, "lowest_empty_state_shares": {"O": 0.69, "Si": 0.18, "Hf": 0.01, "Rb": 0.13}, "threshold_shift_V": -2.474, "largest_force_left_eV_per_angstrom": 0.576, "dopants": {"Rb": {"effective_coordination_number": 4.29, "oxygen_bond_angstrom": 2.844, "share_of_its_oxygens_on_Si": 0.3, "share_of_its_oxygens_on_Hf": 0.7}}, "Si_O_Si_bridges": 47, "oxygens_on_one_Si": 2, "O_O_bonds": 0}, "HSE06_on_that_structure": {"vacuum_step_hafnia_less_silica_eV": 0.363, "slab_gap_eV": 3.81}, "structure_from_the_learned_potentials": {"cell_angstrom": [10.5, 10.5, 29.0], "elements": "O O O O Si O O Si O O O Si O O Si O O Si O O O O O O O O O O Si O Si O Si O O Si O Si O O O O Si O Si O O Si O O Si Si Si O O Si O O O O O Si Si O Si Si O Si Si Si O O O O O O O O O O O Hf Hf O Hf Hf O O O O O O O O O O O O O Hf O Hf O Hf O O O Hf O O O O Hf O O O O O Hf O Hf O Hf Hf Hf Hf Hf Hf Hf Hf O O O Hf Hf O O Hf O O O Hf O Hf Rb Rb O Rb O Rb O Rb Rb Rb O Rb", "tags": "101111010100111100110011010010011000100010010101010101110000000101001001112111112221212111222121222222121211122211112212112111112122122222221112111111111111", "positions_angstrom": [[1.178, 1.863, 9.762], [8.316, 8.392, 5.219], [4.458, 5.08, 9.248], [2.597, 2.09, 11.98], [1.153, 1.672, 11.379], [8.796, 4.619, 12.164], [6.318, 6.711, 5.04], [4.079, 2.397, 11.333], [1.421, 1.264, 5.294], [6.448, 0.497, 10.217], [6.534, 1.057, 5.719], [5.37, 5.598, 5.732], [4.46, 9.387, 10.068], [4.363, 6.789, 11.204], [8.948, 7.588, 10.574], [10.495, 2.665, 11.916], [9.181, 1.003, 5.36], [1.27, 0.757, 8.591], [7.132, 0.16, 12.94], [7.89, 2.234, 11.426], [0.269, 9.429, 5.495], [5.67, 9.144, 5.527], [8.11, 7.123, 11.86], [3.202, 7.37, 8.952], [2.613, 5.385, 7.335], [8.188, 8.726, 9.714], [7.86, 4.992, 7.896], [8.038, 2.604, 7.077], [4.927, 5.29, 10.774], [3.978, 0.631, 5.495], [2.709, 4.539, 5.951], [9.364, 6.288, 9.714], [3.671, 8.031, 10.368], [3.137, 3.019, 6.248], [5.168, 0.045, 7.792], [8.206, 8.943, 8.119], [1.211, 9.806, 9.344], [0.126, 0.5, 5.878], [1.202, 4.577, 5.358], [2.591, 0.856, 7.664], [4.093, 4.048, 11.45], [9.595, 8.329, 7.54], [6.825, 8.054, 5.801], [6.814, 5.652, 13.711], [2.78, 1.459, 6.163], [4.144, 1.585, 9.895], [8.992, 4.563, 5.557], [7.494, 5.646, 12.321], [10.44, 6.802, 5.566], [5.347, 1.906, 12.185], [10.389, 5.257, 6.039], [1.047, 9.284, 10.862], [3.793, 6.082, 8.176], [10.323, 8.268, 11.138], [9.411, 3.71, 9.768], [6.75, 1.079, 11.748], [3.939, 5.173, 5.063], [8.042, 10.459, 7.553], [7.034, 8.044, 7.43], [0.086, 0.824, 7.49], [4.993, 6.322, 7.132], [9.786, 8.22, 5.925], [7.77, 4.099, 6.547], [0.849, 0.118, 11.783], [9.235, 4.966, 8.766], [5.063, 0.272, 9.414], [6.305, 4.276, 5.888], [5.329, 0.082, 6.169], [9.077, 3.274, 11.313], [7.97, 1.132, 6.442], [10.423, 5.112, 7.674], [2.353, 8.4, 11.249], [4.363, 8.898, 18.408], [10.286, 3.559, 20.302], [5.79, 7.093, 23.906], [9.946, 7.085, 20.334], [7.361, 3.481, 20.009], [6.976, 7.057, 19.648], [4.612, 0.179, 20.313], [0.36, 8.079, 15.365], [8.553, 1.841, 22.143], [1.833, 8.838, 23.532], [4.419, 0.09, 22.433], [2.454, 10.266, 16.895], [9.666, 3.592, 22.433], [6.263, 5.178, 19.605], [5.831, 5.336, 21.95], [2.89, 7.281, 16.663], [9.986, 5.072, 18.121], [4.726, 5.409, 18.153], [8.232, 7.088, 23.958], [2.98, 0.089, 23.957], [3.304, 5.34, 22.144], [4.752, 3.572, 20.176], [0.539, 7.091, 23.904], [2.326, 5.13, 19.071], [5.79, 3.589, 23.908], [0.582, 8.838, 21.947], [2.981, 3.589, 23.96], [1.832, 5.339, 23.532], [8.232, 0.089, 23.956], [7.085, 8.838, 23.533], [1.549, 7.63, 18.835], [1.833, 1.837, 23.532], [4.482, 7.169, 20.334], [0.581, 5.34, 21.946], [9.747, 0.081, 20.317], [0.356, 8.856, 19.863], [7.111, 9.265, 17.941], [3.303, 1.84, 22.144], [8.555, 8.838, 22.143], [8.552, 5.34, 22.142], [0.472, 5.396, 19.739], [7.142, 0.089, 20.119], [10.089, 9.264, 18.024], [2.217, 2.182, 18.821], [8.231, 3.591, 23.96], [5.831, 1.831, 21.95], [1.378, 8.587, 16.858], [0.58, 1.83, 21.948], [3.57, 3.621, 18.21], [9.907, 1.685, 18.27], [7.083, 1.837, 23.534], [5.998, 8.8, 19.715], [3.364, 0.281, 18.679], [3.48, 6.922, 18.593], [0.594, 1.706, 19.835], [8.663, 3.479, 17.9], [4.418, 3.59, 22.436], [6.091, 1.907, 19.786], [2.981, 7.089, 23.958], [5.831, 8.837, 21.95], [1.764, 10.366, 19.836], [9.669, 0.09, 22.431], [7.084, 5.339, 23.534], [3.303, 8.839, 22.143], [0.54, 3.591, 23.902], [4.418, 7.091, 22.433], [5.791, 0.09, 23.906], [0.54, 0.09, 23.904], [9.09, 3.34, 16.059], [8.425, 0.117, 18.575], [7.137, 4.763, 17.809], [9.669, 7.09, 22.431], [8.347, 7.056, 17.076], [5.397, 10.206, 15.99], [7.344, 1.709, 18.022], [6.779, 3.049, 14.937], [3.127, 3.705, 16.37], [9.023, 9.064, 13.819], [4.691, 1.783, 18.168], [0.984, 1.858, 15.911], [0.79, 5.254, 15.719], [4.602, 5.753, 15.283], [6.497, 5.202, 11.054], [1.371, 5.361, 11.088]]}, "structure_after_r2SCAN": {"cell_angstrom": [10.5, 10.5, 29.0], "elements": "O O O O Si O O Si O O O Si O O Si O O Si O O O O O O O O O O Si O Si O Si O O Si O Si O O O O Si O Si O O Si O O Si Si Si O O Si O O O O O Si Si O Si Si O Si Si Si O O O O O O O O O O O Hf Hf O Hf Hf O O O O O O O O O O O O O Hf O Hf O Hf O O O Hf O O O O Hf O O O O O Hf O Hf O Hf Hf Hf Hf Hf Hf Hf Hf O O O Hf Hf O O Hf O O O Hf O Hf Rb Rb O Rb O Rb O Rb Rb Rb O Rb", "tags": "101111010100111100110011010010011000100010010101010101110000000101001001112111112221212111222121222222121211122211112212112111112122122222221112111111111111", "positions_angstrom": [[1.194, 1.85, 9.755], [8.316, 8.392, 5.219], [4.478, 5.099, 9.248], [2.665, 2.051, 11.975], [1.205, 1.704, 11.378], [8.829, 4.622, 12.124], [6.318, 6.711, 5.04], [4.145, 2.364, 11.336], [1.421, 1.264, 5.294], [6.517, 0.539, 10.068], [6.534, 1.057, 5.719], [5.37, 5.598, 5.732], [4.513, 9.386, 10.098], [4.307, 6.776, 11.21], [8.933, 7.599, 10.582], [10.578, 2.737, 11.906], [9.181, 1.003, 5.36], [1.27, 0.757, 8.591], [7.277, -0.063, 12.654], [7.971, 2.202, 11.367], [0.269, 9.429, 5.495], [5.67, 9.144, 5.527], [8.126, 7.107, 11.872], [3.285, 7.43, 8.891], [2.613, 5.385, 7.335], [8.175, 8.734, 9.703], [7.86, 4.992, 7.896], [8.038, 2.604, 7.077], [4.916, 5.287, 10.793], [3.978, 0.631, 5.495], [2.709, 4.539, 5.951], [9.317, 6.302, 9.687], [3.674, 8.043, 10.36], [3.137, 3.019, 6.248], [5.168, 0.045, 7.792], [8.206, 8.943, 8.119], [1.192, 9.808, 9.325], [0.126, 0.5, 5.878], [1.202, 4.577, 5.358], [2.591, 0.856, 7.664], [4.154, 4.013, 11.471], [9.595, 8.329, 7.54], [6.825, 8.054, 5.801], [6.913, 5.614, 13.769], [2.78, 1.459, 6.163], [4.163, 1.572, 9.881], [8.992, 4.563, 5.557], [7.521, 5.629, 12.348], [10.44, 6.802, 5.566], [5.442, 1.82, 12.112], [10.389, 5.257, 6.039], [1.027, 9.316, 10.864], [3.793, 6.082, 8.176], [10.32, 8.28, 11.106], [9.393, 3.688, 9.724], [6.853, 1.018, 11.63], [3.939, 5.173, 5.063], [8.042, 10.459, 7.553], [7.034, 8.044, 7.43], [0.086, 0.824, 7.49], [4.993, 6.322, 7.132], [9.786, 8.22, 5.925], [7.77, 4.099, 6.547], [0.87, 0.153, 11.776], [9.235, 4.966, 8.766], [5.077, 0.271, 9.413], [6.305, 4.276, 5.888], [5.329, 0.082, 6.169], [9.13, 3.274, 11.295], [7.97, 1.132, 6.442], [10.423, 5.112, 7.674], [2.347, 8.429, 11.219], [4.202, 7.95, 18.034], [10.093, 2.587, 19.869], [5.644, 6.125, 23.519], [9.809, 6.127, 19.936], [7.2, 2.53, 19.634], [6.82, 6.104, 19.241], [4.468, -0.773, 19.916], [0.282, 7.308, 14.817], [8.407, 0.873, 21.756], [1.687, 7.87, 23.145], [4.273, -0.878, 22.046], [2.311, 9.316, 16.512], [9.521, 2.624, 22.046], [6.078, 4.226, 19.248], [5.685, 4.368, 21.563], [2.747, 6.347, 16.219], [9.83, 4.153, 17.756], [4.549, 4.463, 17.787], [8.086, 6.12, 23.571], [2.835, -0.879, 23.57], [3.158, 4.372, 21.758], [4.592, 2.612, 19.761], [0.394, 6.123, 23.517], [2.151, 4.184, 18.656], [5.644, 2.621, 23.521], [0.437, 7.87, 21.56], [2.835, 2.621, 23.573], [1.686, 4.371, 23.145], [8.086, -0.879, 23.569], [6.939, 7.87, 23.146], [1.393, 6.698, 18.403], [1.687, 0.869, 23.145], [4.327, 6.205, 19.923], [0.435, 4.372, 21.559], [9.586, -0.898, 19.91], [0.198, 7.895, 19.476], [6.95, 8.328, 17.486], [3.158, 0.872, 21.757], [8.409, 7.87, 21.756], [8.406, 4.372, 21.755], [0.316, 4.434, 19.385], [6.991, -0.897, 19.721], [9.953, 8.308, 17.578], [2.052, 1.226, 18.438], [8.086, 2.623, 23.573], [5.685, 0.863, 21.563], [1.224, 7.67, 16.442], [0.434, 0.862, 21.561], [3.411, 2.66, 17.867], [9.763, 0.702, 17.88], [6.938, 0.869, 23.147], [5.839, 7.832, 19.342], [3.211, -0.664, 18.335], [3.3, 5.979, 18.209], [0.431, 0.73, 19.465], [8.537, 2.533, 17.626], [4.272, 2.622, 22.049], [5.942, 0.936, 19.411], [2.835, 6.121, 23.571], [5.686, 7.869, 21.563], [1.6, 9.407, 19.445], [9.523, -0.878, 22.044], [6.938, 4.371, 23.147], [3.158, 7.871, 21.756], [0.395, 2.623, 23.515], [4.273, 6.123, 22.046], [5.645, -0.878, 23.519], [0.394, -0.878, 23.517], [8.935, 2.375, 15.757], [8.266, -0.849, 18.182], [6.958, 3.764, 17.432], [9.523, 6.122, 22.044], [8.163, 6.033, 16.709], [4.982, 8.952, 15.644], [7.196, 0.763, 17.655], [6.466, 2.123, 15.031], [3.018, 2.749, 15.997], [8.417, 8.667, 14.44], [4.538, 0.815, 17.778], [0.834, 0.903, 15.608], [0.637, 4.191, 15.428], [4.617, 4.827, 15.112], [6.488, 5.237, 11.083], [1.146, 6.049, 12.698]]}, "run_times": ["melt and quench of 2 cells with the learned potential PET-MAD, 64 runs (156 atoms): 2,021 to 5,232 s each on 4 vCPUs (AMD EPYC, Intel Xeon).", "r²SCAN relaxation, 121 runs (156 atoms): 140 to 1,164 s each on 16 vCPUs (AMD EPYC, Intel Xeon).", "HSE06 single point, 4 runs (156 atoms): 389 to 1,005 s each on 16 vCPUs (AMD EPYC, Intel Xeon)."]}